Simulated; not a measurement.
{"formula": "K5GaO4", "space_group": "Pmmn", "property": "effective masses", "method": {"name": "r²SCAN without spin–orbit coupling or phonons, as the bare bands' conductivity masses, averaged over each edge's carriers at 300 K", "program": "The DFT code and BoltzTraP2 26.3.1", "known_error": "We have no test on bands as narrow as its holes', whose masses depend strongly on the functional, and whose real carriers often hop as small polarons, while in our tests the electrons' masses of 12 semiconductors were 8% off HSE06's."}, "notes": ["A carrier's mass is the harmonic mean over directions.", "The distance to the next band is the least at one k-point, among the states within 0.1 eV of the edge.", "The remaining notes are on the crystal's structure and ground state.", "The gap in r²SCAN is typically 20 to 30% too narrow, by our tests."], "caution": "Some of these results are doubtful; see the notes after them.", "values": {"electron_mass_mₑ": 0.46, "electron_masses_by_direction_mₑ": {"along a": 0.43, "along b": 0.46, "along c": 0.5}, "electron_density_of_states_mass_mₑ": 0.46, "effective_density_of_conduction_states_at_300_K_per_cm3": 7.7e+18, "conduction_bottom_at": "Γ", "distance_to_the_next_conduction_band_eV": 1.52, "hole_mass_mₑ": 11, "hole_masses_by_direction_mₑ": {"along a": 8.3, "along c": 9.9, "along b": 17}, "hole_density_of_states_mass_mₑ": 12, "effective_density_of_valence_states_at_300_K_per_cm3": 1e+21, "valence_top_at": "Γ", "distance_to_the_next_valence_band_eV": 0.0}, "structure": {"origin_choice": 2, "cell": {"a": 7.704, "b": 8.143, "c": 6.21}, "sites": [["K", "2a", 0.25, 0.25, 0.1477], ["K", "8g", 0.0143, 0.5598, 0.2639], ["Ga", "2b", 0.25, 0.75, 0.7888], ["O", "4e", 0.25, 0.5542, 0.9559], ["O", "4f", 0.5433, 0.25, 0.377]], "relaxed_in": "r²SCAN", "starting_structure": "a calculated one from the Alexandria database"}, "ground_state": {"method": "r²SCAN", "program": "dft", "energy_above_hull_meV_per_atom": 56, "magnetic_order": "none"}, "notes_on_the_results": {"notes": ["A check of the slopes at some points suggests that the interpolation makes the holes about 13% too heavy.", "The remaining notes are on the crystal's structure and ground state.", "The crystal lies 56 meV per atom above another structure of this formula, one built by analogy with a form of Rb₅GaO₄, in space group Pbca."]}, "run_times": {"this_property": ["r²SCAN single point with band energies, 5 runs (20 atoms, 24 k-points): from 16 s (bands at 177 k-points) to 33 s (bands at 320 k-points) on 16 vCPUs (Intel Xeon), summing to 2.0 min.", "r²SCAN single point with band energies (20 atoms, 24 k-points, bands at 4 k-points): 19 s on 4 vCPUs (Intel Xeon).", "BoltzTraP2, band interpolation and Boltzmann transport (20 atoms, 14 bands, 380 irreducible k-points): 17 s on 4 vCPUs (AMD EPYC).", "Together these used 34 vCPU-minutes."]}}